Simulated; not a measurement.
{"formula": "Zr2As5", "space_group": "Cmcm", "property": "electric field gradients and quadrupole couplings", "method": {"name": "r²SCAN+rVV10", "program": "dft", "known_error": "In our tests on 74 crystals, 83 quadrupole couplings of various elements lay typically 10% from the measured ones, and within 25% four times in five, though small ones can be far off."}, "notes": ["The gradients are for atoms at rest. Vzz is the tensor's principal value of largest size. A coupling is the size of eQVzz/h, for the isotope's tabulated quadrupole moment Q (Stone, IAEA, INDC(NDS)-0833, 2021). A site's number counts its element's sites in the structure's order."], "caution": "Some of these results are doubtful; see the notes after them.", "structure": {"cell": {"a": 3.706, "b": 40.205, "c": 3.71}, "sites": [["Zr", "4c", 0, 0.1007, 0.25], ["Zr", "4c", 0, 0.3048, 0.25], ["As", "4c", 0, 0.172, 0.25], ["As", "4c", 0, 0.3762, 0.25], ["As", "4c", 0, 0.5451, 0.25], ["As", "4c", 0, 0.75, 0.25], ["As", "4c", 0, 0.9569, 0.25]], "relaxed_in": "r²SCAN+rVV10", "starting_structure": "a calculated one from the Open Quantum Materials Database"}, "values": {"sites": {"Zr1": {"Vzz_1e21_V_per_m2": 1.91, "asymmetry": 0.45, "isotope": "91Zr", "quadrupole_coupling_size_MHz": 8.11, "highest_NQR_line_MHz": 2.35}, "Zr2": {"Vzz_1e21_V_per_m2": 1.55, "asymmetry": 0.05, "isotope": "91Zr", "quadrupole_coupling_size_MHz": 6.61, "highest_NQR_line_MHz": 1.98}, "As1": {"Vzz_1e21_V_per_m2": 2.47, "asymmetry": 0.03, "Vzz_axis": "along b (towards a neighbouring Zr)", "isotope": "75As", "quadrupole_coupling_size_MHz": 18.6, "highest_NQR_line_MHz": 9.31}, "As2": {"Vzz_1e21_V_per_m2": 5.66, "asymmetry": 0.07, "Vzz_axis": "along b (towards a neighbouring Zr)", "isotope": "75As", "quadrupole_coupling_size_MHz": 42.5, "highest_NQR_line_MHz": 21.3}, "As3": {"Vzz_1e21_V_per_m2": -25.9, "asymmetry": 0.16, "Vzz_axis": "along b", "isotope": "75As", "quadrupole_coupling_size_MHz": 195, "highest_NQR_line_MHz": 98.0}, "As4": {"Vzz_1e21_V_per_m2": -20.8, "asymmetry": 0.01, "Vzz_axis": "along b", "isotope": "75As", "quadrupole_coupling_size_MHz": 156, "highest_NQR_line_MHz": 78.1}, "As5": {"Vzz_1e21_V_per_m2": -25.5, "asymmetry": 0.09, "Vzz_axis": "along b", "isotope": "75As", "quadrupole_coupling_size_MHz": 191, "highest_NQR_line_MHz": 95.9}}}, "ground_state": {"method": "r²SCAN+rVV10", "program": "dft", "energy_above_hull_meV_per_atom": 92, "magnetic_order": "none"}, "notes_on_the_results": {"notes": ["At As1, a coarser mesh of k-points changes the gradient by 5%.", "At As2, a coarser mesh of k-points changes the gradient by 6%.", "By Löwdin's projections, As3's p orbital along the axis of Vzz holds 1.39 electrons, and the two across it 0.97 each on average; As4's p orbital along the axis of Vzz holds 1.37 electrons, and the two across it 1.04 each on average; As5's p orbital along the axis of Vzz holds 1.39 electrons, and the two across it 0.96 each on average. These counts move charge from anions to cations, so they compare only between sites with like neighbours, and to about 0.03 electron. In our tests such counts followed large changes of a gradient, but not always those of about 10%.", "At Zr1 and Zr2, a coarser mesh of k-points may change the gradient by up to a quarter, or by 0.04 × 10²¹ V/m² where it is small."]}, "run_times": {"this_property": ["r²SCAN+rVV10 single point with electric field gradients, 2 runs (14 atoms): 23 s (585 k-points) and 49 s (1,120 k-points) on 16 vCPUs (Intel Xeon).", "r²SCAN+rVV10 single point (14 atoms, 585 k-points): 52 s on 16 vCPUs (Intel Xeon).", "Together these used 33 vCPU-minutes."]}}